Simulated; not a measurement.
{"formula": "AcNpO4", "space_group": "C2/c", "property": "relaxed structure and formation energy", "method": {"name": "r²SCAN+U (U = 1 eV on Np)", "program": "dft", "known_error": "On 18 oxides and halides of Np and Pu in our tests, each left out of the fit of its elements' energies, it missed measured formation enthalpies by 0.04 eV per atom on average, but, partly against estimated enthalpies, it put some halides 0.05 to 0.27 too low."}, "notes": ["A learned potential took the relaxation's first steps, and DFT finished it. No distortion of lower symmetry was looked for, except any that an order of spins or orbitals brings, so the crystal may be unstable against one.", "The values with spin–orbit coupling rest on a further run, with no atom moved and the spins started along c. All the others leave it out.", "The hull is built from a list of measured and predicted phases of these elements, in the same method. Most of those were relaxed by a learned potential and then loosely by DFT, which in a few left the potential's cell as it was.", "The energies of the metals with a U, and of O₂, F₂ and Cl₂, each have a shift that is fitted to measured formation enthalpies.", "A label such as O1 counts that element's sites, in the structure's order.", "The formation energy is relative to fcc Ac, Np's fitted energy and O₂'s fitted energy.", "The moments on neptunium are the spins alone, without the orbital moment, which opposes the spin and is usually as large or larger. The real moments on neptunium, and their order, may be quite different, or they may vanish.", "Actinium and neptunium have no stable isotopes, so this crystal is radioactive.", "The formation energy isn't corrected for spin–orbit coupling.", "In our tests on NpO₂ and PuO₂, the gap in r²SCAN+U was 0.9 to 1.4 eV too narrow (against the measured gaps in McCleskey et al., J. Appl. Phys. 113, 013515, 2013).", "r²SCAN+U can choose the wrong magnetic order, or give one to a crystal that really has none."], "caution": "Some of these results are doubtful; see the notes after them.", "structure": {"cell": {"a": 7.587, "b": 11.463, "c": 5.632, "beta": 129.58}, "sites": [["Ac", "4e", 0, 0.1305, 0.25], ["Np", "4e", 0, 0.6041, 0.25], ["O", "8f", 0.1675, 0.2759, 0.6887], ["O", "8f", 0.2192, 0.4844, 0.2461]], "relaxed_in": "r²SCAN+U (U = 1 eV on Np)", "before_relaxation": {"source": "a calculated one from the Open Quantum Materials Database", "space_group": "C2/c", "cell": {"a": 7.605, "b": 11.509, "c": 5.613, "beta": 129.75}, "sites": [["Ac", "4e", 0, 0.1319, 0.25], ["Np", "4e", 0, 0.6013, 0.25], ["O", "8f", 0.1655, 0.2789, 0.6805], ["O", "8f", 0.2248, 0.4817, 0.2388]]}}, "values": {"formation_energy_eV_per_atom": -3.54, "energy_above_hull_meV_per_atom": 36, "band_gap_eV": 1.46, "gap_is_direct": false, "least_direct_gap_eV": 1.57, "density_g_per_cm3": 9.29, "volume_Å3_per_atom": 15.73, "magnetic_order": "ferromagnetic", "kind_of_order_is_decided_in_this_method": false, "net_moment_μB_per_formula_unit": 2.0, "band_gap_with_spin_orbit_eV": 1.37, "dimensions_of_bonding": 3, "is_polar": false, "nearest_neighbours_Å": {"Np–O": 2.05, "Ac–O": 2.55}, "neighbours": {"Ac": "8 O (4 at 2.55, 2 at 2.57 and 2 at 2.70 Å)", "Np": "6 O (2 at 2.05, 2 at 2.17 and 2 at 2.38 Å) [2 more O at 3.17 Å]", "O1": "1 Np at 2.05 Å and 2 Ac at 2.55 Å", "O2": "2 Np at 2.17 and 2.38 Å and 2 Ac at 2.57 and 2.70 Å"}, "shortest_distances_of_other_pairs_Å": {"Np–Np": 3.69, "Ac–Np": 3.81}, "lowest_mixture_of_other_formulas": [{"formula": "Ac3NpO7", "space_group": "Cmcm", "share_of_atoms": 0.611, "formation_energy_eV_per_atom": -3.685, "structure_is_from": "Alexandria"}, {"formula": "Np2O5", "space_group": "C2/c", "share_of_atoms": 0.389, "formation_energy_eV_per_atom": -3.232, "structure_is_from": "the Materials Project"}], "energy_above_that_mixture_meV_per_atom": -31}, "notes_on_the_results": {"notes": ["Through its 8 O, Ac shares edges with 4 Ac and 4 Np, and corners with 4 Np. Through its 6 O, Np shares edges with 4 Ac and 2 Np, and corners with 4 Ac.", "The crystal lies 36 meV per atom above another structure of this formula, one from our own calculations in space group C2/c too but with its atoms arranged differently. That structure has a formation energy of −3.576 eV per atom and 15.7 Å³ per atom, and is listed with 12 atoms in its primitive cell. On its own mesh of k-points, that structure's gap is 2.0 eV in r²SCAN+U (a full calculation may find another magnetic order, and a gap that differs by about 1 eV).", "The magnetic order is undecided, since the lowest states are too close to rank with confidence.", "The gap depends on the order: in r²SCAN+U and on the same k-points, another state, with opposed spins and no net moment, has a gap that is 0.11 eV wider.", "Occupations of the f shells' natural orbitals, out of 1 for each spin, with U = 1 eV on Np: Np, majority 1.00, 0.99, 0.33, 0.32, 0.13, 0.09, 0.06 and minority 0.23, 0.19, 0.10, 0.08, 0.06 × 2, 0.02. These 5f orbitals are found without spin–orbit coupling, which would mix them, so the real states are combinations of them.", "The electrons with a U may settle in several states, and this is the lowest that a search found in this cell.", "The band gap is indirect, from Γ to a point near k = (0.62, 1, −0.32). Both edges of the gap belong to the majority spin. The least direct gap within one spin lies at Γ. Here k is in the reciprocal axes of the conventional cell."]}, "run_times": {"relaxation_and_ground_state": ["The learned potential PET-OMat, first guess at the structure, which DFT may not use (12 atoms): 12 s on 4 vCPUs (AMD EPYC).", "r²SCAN+U single point, 11 runs: from 21 s (12 atoms, 48 k-points, light settings) to 3.8 min (24 atoms, 24 k-points, spin-polarised, light settings) on 4 vCPUs (Intel Xeon), summing to 16 min.", "r²SCAN+U single point, 12 runs (spin-polarised): from 19 s (24 atoms, 24 k-points, light settings) to 12 min (48 atoms, 72 k-points) on 16 vCPUs (Intel Xeon), summing to 25 min.", "r²SCAN+U search for the lowest filling of the orbitals, 2 runs (12 atoms, 16 k-points, spin-polarised, light settings): 35 to 36 s each on 4 vCPUs (Intel Xeon).", "r²SCAN+U relaxation (12 atoms, 48 k-points, spin-polarised, 10 steps): 3.1 min on 16 vCPUs (Intel Xeon).", "r²SCAN+U single point with band energies, 2 runs (12 atoms, 288 k-points, spin-polarised): 47 s (bands at 15 k-points) and 99 s (bands at 108 k-points) on 16 vCPUs.", "r²SCAN+U single point with band energies (12 atoms, 36 k-points, bands at 19 k-points, spin-polarised): 66 s on 4 vCPUs (Intel Xeon).", "r²SCAN+U+SOC single point with band energies (12 atoms, 36 k-points, bands at 19 k-points): 99 s on 16 vCPUs (Intel Xeon).", "Together these used 9.9 vCPU-hours."]}}